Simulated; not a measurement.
{"formula": "Sc3RuC3", "space_group": "Cmcm", "property": "electric field gradients and quadrupole couplings", "method": {"name": "r²SCAN", "program": "dft", "known_error": "In our tests on 74 crystals, none a known magnet or with a U, 83 quadrupole couplings lay typically 10% from the measured ones, but small ones can be far off, and in four salts with nearly degenerate d orbitals Fe's Mössbauer splittings were mostly 1.6 to 3 times too large."}, "notes": ["The gradients are for atoms at rest. Vzz is the tensor's principal value of largest size. A coupling is the size of eQVzz/h, for the isotope's tabulated quadrupole moment Q (Stone, IAEA, INDC(NDS)-0833, 2021). A site's number counts its element's sites in the structure's order.", "The gradients are those of the magnetic state, whose order, uneven filling of the orbitals or slight distortion can give a site a gradient or an asymmetry that the structure's symmetry forbids. Where it makes a site's atoms differ, the largest is given. An NQR line leaves out the hyperfine field of that order, which would split it."], "caution": "Some of these results are doubtful; see the notes after them.", "structure": {"cell": {"a": 8.294, "b": 9.758, "c": 4.695}, "sites": [["Sc", "4c", 0, 0.1079, 0.25], ["Sc", "8g", 0.2221, 0.3808, 0.25], ["Ru", "4c", 0, 0.6871, 0.25], ["C", "4c", 0, 0.8814, 0.25], ["C", "8g", 0.2169, 0.6212, 0.25]], "relaxed_in": "r²SCAN", "starting_structure": "a calculated one from the Alexandria database"}, "values": {"sites": {"Sc1": {"Vzz_1e21_V_per_m2": 1.8, "asymmetry": 0.62, "Vzz_axis": "along b (towards a neighbouring C)", "isotope": "45Sc", "quadrupole_coupling_size_MHz": 9.59, "highest_NQR_line_MHz": 1.97}, "Sc2": {"Vzz_1e21_V_per_m2": -2.44, "asymmetry": 0.96, "Vzz_axis": "along c (towards a neighbouring C)", "isotope": "45Sc", "quadrupole_coupling_size_MHz": 13.0, "highest_NQR_line_MHz": 2.51}, "Ru": {"Vzz_1e21_V_per_m2": -11.5, "asymmetry": 0.13, "isotope": "101Ru", "quadrupole_coupling_size_MHz": 128, "highest_NQR_line_MHz": 38.1}, "C1": {"Vzz_1e21_V_per_m2": 1.37, "asymmetry": 0.14}, "C2": {"Vzz_1e21_V_per_m2": -1.59, "asymmetry": 0.4}}}, "ground_state": {"method": "r²SCAN", "program": "dft", "energy_above_hull_meV_per_atom": 71, "magnetic_order": "ferromagnetic", "kind_of_order_is_decided_in_this_method": false}, "notes_on_the_results": {"notes": ["At Ru, C1 and C2, a coarser mesh of k-points may change the gradient by up to a quarter, or by 0.04 × 10²¹ V/m² where it is small.", "Where the asymmetry is near 1, Vzz's sign and axis say little.", "The remaining notes are on the crystal's structure and ground state.", "The magnetic order is undecided, since the lowest states are too close to rank with confidence. DFT often gives a metal weak moments that the real one lacks, so this one's may not be real."]}, "run_times": {"this_property": ["r²SCAN single point with electric field gradients, 2 runs (14 atoms, spin-polarised): 40 s (512 k-points) and 73 s (1,000 k-points) on 16 vCPUs (AMD EPYC)."]}}